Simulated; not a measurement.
{"formula": "Pt2AuIn", "space_group": "P4/mmm", "property": "electric field gradients and quadrupole couplings", "method": {"name": "r²SCAN", "program": "dft", "known_error": "These runs use's own PAW data, which differ from the ground state's."}, "notes": ["The gradients are for atoms at rest. Vzz is the tensor's principal value of largest size. A coupling is the size of eQVzz/h, for the isotope's tabulated quadrupole moment Q (Stone, IAEA, INDC(NDS)-0833, 2021).", "Spin–orbit coupling is left out, which can move the gradients at and beside Pt, Au and In. In our tests it moved some heavy elements' by next to nothing, and Bi's in Bi₂Se₃ by over half.", "We haven't compared a gradient at Pt with measurement, so the known error doesn't cover it."], "caution": "Some of these results are doubtful; see the notes after them.", "values": {"sites": {"Pt": {"Vzz_1e21_V_per_m2": -14.0, "asymmetry": 0.45}, "Au": {"Vzz_1e21_V_per_m2": -14.7, "asymmetry": 0.0, "Vzz_axis": "along c", "isotope": "197Au", "quadrupole_coupling_size_MHz": 195, "highest_NQR_line_MHz": 97.4}, "In": {"Vzz_1e21_V_per_m2": -3.41, "asymmetry": 0.0, "isotope": "115In", "quadrupole_coupling_size_MHz": 63.7, "highest_NQR_line_MHz": 10.6}}}, "structure": {"cell": {"a": 4.13, "c": 3.929}, "sites": [["Pt", "2e", 0, 0.5, 0.5], ["Au", "1a", 0, 0, 0], ["In", "1c", 0.5, 0.5, 0]], "relaxed_in": "r²SCAN", "starting_structure": "a calculated one from the Alexandria database"}, "ground_state": {"method": "r²SCAN", "program": "dft", "energy_above_hull_meV_per_atom": 11, "magnetic_order": "none"}, "notes_on_the_results": {"notes": ["By Löwdin's projections in the DFT code, Au's d orbitals hold 9.64 electrons, and dxy + dx²−y² − (dxz + dyz)/2 − dz² is 0.00, with z along the axis of Vzz. These counts move charge from anions to cations, so they compare only between sites with like neighbours, and to about 0.03 electron. A positive imbalance makes Vzz more positive, but uneven p orbitals, which aren't counted, often outweigh it.", "The gradient at Pt is what is left of large parts that cancel.", "The gradient at Au is less sure than the known error says. Those of linear gold(I) were 11 to 38% too small, and those of square-planar gold(III) up to 1.9 mm/s off, most of all where the measured one is near zero.", "At Pt and In, a coarser mesh of k-points may change the gradient by up to a quarter, or by 0.04 × 10²¹ V/m² where it is small."]}, "run_times": {"this_property": ["r²SCAN single point with electric field gradients (4 atoms, 14,440 k-points): 2.4 min on 4 vCPUs (Intel Xeon).", "r²SCAN single point with electric field gradients on a coarser k-mesh as a check (4 atoms, 5,600 k-points): 30 s on 4 vCPUs (Intel Xeon).", "r²SCAN single point (4 atoms, 3,168 k-points): 21 s on 4 vCPUs (AMD EPYC).", "Together these used 13 vCPU-minutes."]}}